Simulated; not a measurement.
{"step": "Mo(CH2CHCH2)Cp(CO)2* → Mo(CH2CHCH)Cp(CO)2* + H*", "covered_by": "O*, 20 in the cell, or 11.4 a nm²", "abbreviations": {"Cp": "cyclopentadienyl, C5H5"}, "face": "Mo(110)", "about": "Part of a network of reactions for the thermal atomic layer deposition of Mo on itself. The slab was cut from the crystal at rev-vdW-DF2's lattice (a = 3.149 Å), and is 6.7 Å thick, with its lowest 50% of atoms held. In rev-vdW-DF2's tests of this slab with Cl, CO and an adatom, a finer k-mesh than the energies' moved an energy of adsorption by up to 0.03 eV (1.5%), a wider cell (where the site was the same) by 0.02 eV (0.8%), and more held layers by 0.02 eV (0.9%), where the percentages are of those energies' mean size. ", "method": "Plane-wave PAW DFT in our DFT code. rev-vdW-DF2 made the structures and vibrations, from starts that learned potentials proposed, and r²SCAN+rVV10, optB88-vdW and RPBE are single points on those structures. optB88-vdW is close kin to rev-vdW-DF2, so their agreement shows little. RPBE has no dispersion, so it binds large fragments too weakly, to the slab and to each other. A star marks what is adsorbed. Energies are electronic, with no zero-point energy unless they say so. PET-MAD ran with D3 dispersion. The slab is Mo100, with its lowest 50 atoms held, in a cell of 1.75 nm² by 25 Å, with a dipole correction. Its k-mesh is 2×2 shifted for structures and 3×3 for energies, which are extrapolated from a Gaussian smearing of 0.2 eV. Each energy had a search for lower electronic states. rev-vdW-DF2's also tested for a magnet, and the other methods have spin only where it found one. In a bond or a structure the slab's atoms are marked (s) and the layer's (l), and z is from the slab's highest atom under the layer alone. Atoms count as bonded within 1.22 times the sum of their covalent radii plus 0.1 Å, and hollows of different stacking aren't told apart. Wavenumbers are with the slab held still, so by the reduced mass the stretch of a bond to one of its atoms is too low, by up to about half where that atom is much the lighter. The layer is held still too, so the stretch of a heavy atom's bond to one of its light atoms can be several times too low. The layer's copies are spectators, and whatever the equation names is added to them. Every structure has that same count, which stay whole on the slab but are arranged anew, and its energy is taken against the layer alone, as its own search arranged it, which needn't be the lowest way. What is added can squeeze the spectators into the rest of a small cell, which can cost more than on a wide face at this coverage. Only a metal atom that is added, bare or in a complex, may bond to spectators, and not if one of its ligands is their like. Any other bond to one counts as another species, and so as another step. Whether such a layer would form, or last at a process's temperature, isn't tested here. Each reactant and product is at its lowest found, in a cell of its own with the whole layer. But Mo(CH2CHCH2)Cp(CO)2* was sought by landing the free molecule, so a lower form may lie behind a barrier. A path may pass through such a form, and the values still count from the given one.", "the_layer_alone_in_rev-vdW-DF2": {"copies_by_their_bonds": {"O to 3 Mo": 16, "O to 4 Mo": 4}}, "search": "The learned potential PET-MAD began 18 scans and 40 guesses with the bonds half made, tried tops in 64 further arrangements of the spectators, and refined the lowest. DFT tried 2 of its lowest paths, and a lower one may exist. Moves between sites, of the spectators too, are taken to be faster than the step.", "known_errors": ["Against 15 barriers of small molecules on Ru, Rh, Ir and NiAl, derived from measurements (three are those of functionals that match molecular beams, one of them RPBE), the mean absolute error was 0.41 eV (46% of the mean size) in rev-vdW-DF2, 0.50 (55%) in r²SCAN+rVV10, 0.35 (39%) in optB88-vdW and 0.16 (18%) in RPBE. On average rev-vdW-DF2 put the 7 from the gas 0.56 eV (77%) too low, the 5 splittings on the surface 0.29 eV (31%) too low and the 3 recombinations 0.28 eV (22%) too high. In rev-vdW-DF2, 29 differences between them of over 0.2 eV (0.87 on average) were 58% off, and 86% had the right sign. So rev-vdW-DF2 missed our pass mark (0.2 eV and 25%, with differences under 50% off and 85% right in sign). RPBE met it. Trends between faces are barely tested. No measured case had a halogen, a precursor or a large ligand, or was on Mo or a silicide.", "In all 26 whole reactions that were checked against tabulated enthalpies (of metal halides, carbonyls and RuO₄), all four methods put the way from the gaseous precursor to the film too far uphill, by a mean 1.6 to 1.9 eV a molecule (47% to 57% of the mean size). Their spread doesn't show this error, and how it's shared among the steps is unknown.", "That check is of clean faces. Among spectators only two values were checked, water's binding among O on Ru and CO's barrier to burning among O on Rh (with 0.44 of a layer, against the measured 0.5), and the mean absolute error was 0.18 eV (20% of the mean size) in rev-vdW-DF2, 0.33 (37%) in r²SCAN+rVV10, 0.18 (21%) in optB88-vdW and 0.27 (30%) in RPBE. These are too few for a pass.", "A lower arrangement may exist. A fragment that is no step's reactant has seldom had such a start.", "Of 161 random states and tops on covered faces, a search twice as long from another seed found one lower by over 0.1 eV for 29 (18%), by 1.12 eV at most, and only a higher one for 25. It found one for 1 of the 2 that had none.", "In 14 random cases with no spin in the narrower cells, VASP's r²SCAN+rVV10 gave the saddles' heights over their two ends within 0.008 eV of this program's on average (1.0% of their mean size), and 0.04 eV at worst."], "outcome": "The top is a saddle that was converged on DFT's forces, with a negative curvature along its mode. DFT relaxations from its two sides gave the structures before and after it. Those could stop at 0.05 eV/Å, so either may be a shelf and no true minimum.", "top_above_the_reactants_eV": {"covered": {"rev-vdW-DF2": 0.42, "r²SCAN+rVV10": 0.52, "optB88-vdW": 0.34, "RPBE": 0.33, "range": "0.19 eV, 47% of their mean size (0.18 eV without RPBE)"}, "clean": {"rev-vdW-DF2": 0.46, "r²SCAN+rVV10": 0.46, "optB88-vdW": 0.51, "RPBE": 0.54}}, "top_above_the_free_molecule_eV": {"covered": {"rev-vdW-DF2": -1.16, "r²SCAN+rVV10": -1.6, "optB88-vdW": -1.01, "RPBE": 2.18, "range": "3.78 eV, 254% of their mean size (0.59 eV without RPBE)", "signs": "differ, but only by RPBE's"}, "clean": {"rev-vdW-DF2": -4.71, "r²SCAN+rVV10": -5.28, "optB88-vdW": -4.35, "RPBE": -1.79}}, "rise_of_the_top_from_the_clean_face_eV": {"rev-vdW-DF2": 3.55, "r²SCAN+rVV10": 3.68, "optB88-vdW": 3.34, "RPBE": 3.97, "range": "0.63 eV, 17% of their mean size (0.34 eV without RPBE)", "signs": "agree"}, "entrance": "PET-MAD pressed the molecule through the layer onto the slab and lifted it off in several ways, and DFT relaxed only the highest point of the lowest one or two, with the height of its centre held and springs that keep its bonds from stretching far, which can raise it. A point whose layer then moved by over 0.8 Å is passed over, so the easiest way in may be lower. It lay 2.3 Å from the slab, and at -1.12 eV against the free molecule in rev-vdW-DF2. So no clear barrier over the gas was seen, but the potential may hide one further in.", "rates": {"about": "By transition-state theory, at kT/h over the highest in free energy of the top and the two sides, with no tunnelling, diffusion or count of equivalent paths. Where two fragments meet, a constant is per site, and is to be multiplied by both coverages. The adsorbate's atoms vibrate harmonically on a rigid slab, with imaginary modes and those under 50 cm⁻¹ raised to that, which understates the entropy of what is loosely bound. They leave out the layer's own vibrations and the entropy of its arrangements. The products apart have no energy here, so no rise to them is counted.", "°C": [200, 300, 400], "forward": {"rev-vdW-DF2_zero_point_change_to_the_top_eV": -0.09, "rev-vdW-DF2_prefactor_over_the_top_at_300_°C_per_s": "4.9e+12", "log10_rate_constant_per_s": {"rev-vdW-DF2": [9.2, 9.8, 10.3], "r²SCAN+rVV10": [8.1, 8.9, 9.5], "optB88-vdW": [9.9, 10.4, 10.8], "RPBE": [10.1, 10.6, 10.9], "range": [2.0, 1.7, 1.4], "range_without_RPBE": [1.8, 1.5, 1.3]}}, "from_the_gas": {"about": "Of an ideal gas that is trapped at every collision, and then either leaves or takes this step, on 15 sites a nm². It assumes a free way to where the path begins, which may be a ready hole in the layer, so the real chance may be orders of magnitude lower.", "collisions_per_site_and_s_at_10_Pa": [5000.0, 4600.0, 4200.0], "log10_chance_per_collision_if_the_way_in_is_free": {"rev-vdW-DF2": [0.0, 0.0, 0.0], "r²SCAN+rVV10": [0.0, 0.0, 0.0], "optB88-vdW": [0.0, 0.0, -0.2], "RPBE": [-30.4, -26.5, -23.7], "range": [30.4, 26.5, 23.7], "range_without_RPBE": [0.0, 0.0, 0.2]}}}, "in_rev-vdW-DF2": {"apart": {"Mo(CH2CHCH2)Cp(CO)2*": "Mo to 3 Mo; C to 2 Mo; C to 1 Mo; C to 3 Mo; C to 4 Mo; O to 2 Mo", "H*": "H to 3 Mo"}, "along_the_path": {"before": {"eV_against_the_top_on_the_structures_mesh": -0.2, "parting_C2–H4_Å": 1.21, "bonded": "Mo to 3 Mo; C to 1 Mo; H to 1 Mo; C to 3 Mo (×2); O to 2 Mo (×2)"}, "top": {"eV_against_the_top_on_the_structures_mesh": 0.0, "parting_C2–H4_Å": 1.76, "bonded": "Mo to 3 Mo; C to 1 Mo; H to 3 Mo; C to 3 Mo (×2); O to 2 Mo (×2)"}, "after": {"eV_against_the_top_on_the_structures_mesh": -0.56, "parting_C2–H4_Å": 2.36, "bonded": "Mo to 3 Mo; C to 1 Mo (×3); H to 3 Mo; C to 3 Mo (×2); O to 2 Mo (×2)"}}, "at_the_top": {"bonds_to_the_slab_Å": {"Mo1–Mo(s)": [2.89, 2.94, 3.08], "C2–Mo(s)": [2.45], "H4–Mo(s)": [1.85, 1.99, 2.03], "C20–Mo(s)": [2.22, 2.33, 2.44], "O21–Mo(s)": [2.16, 2.27], "C22–Mo(s)": [2.07, 2.16, 2.58], "O23–Mo(s)": [2.12, 2.14]}, "own_bonds_Å": {"Mo1–C2": 2.13, "C2–C5": 1.47, "C5–C7": 1.35, "Mo1–C10": 2.37, "Mo1–C12": 2.36, "C10–C12": 1.43, "Mo1–C14": 2.35, "C12–C14": 1.43, "Mo1–C16": 2.34, "C14–C16": 1.43, "Mo1–C18": 2.36, "C10–C18": 1.42, "C16–C18": 1.42, "Mo1–C20": 1.92, "C20–O21": 1.31, "Mo1–C22": 2.04, "C22–O23": 1.35}, "bader_charge_e": -1.76, "bader_charges_e": {"Mo1": 1.39, "C2": -0.46, "C5": -0.02, "C7": -0.05, "C10": -0.13, "C12": -0.11, "C14": -0.11, "C16": -0.11, "C18": -0.11, "C20": -0.09, "O21": -1.07, "C22": -0.19, "O23": -1.06}, "work_function_eV": {"the_layer_alone": 6.07, "with_it": 5.07}, "wavenumbers_cm-1": "83i 32 59 83 100 134 160 167 176 210 266 284 316 320 333 353 360 372 422 426 463 490 510 537 573 590 594 604 633 670 818 825 828 837 854 888 917 924 928 941 980 1005 1008 1030 1054 1059 1074 1118 1130 1208 1252 1261 1289 1354 1358 1359 1393 1420 1421 1567 2972 3011 3057 3137 3140 3143 3149 3157 3169", "to_the_nearest_spectators_Å": ["O21–O(l) 2.45", "O23–O(l) 2.51", "O21–O(l) 2.54"], "structure_Å": "Mo1 0.00 0.00 2.51; C2 -0.96 1.90 2.46; H3 -2.05 1.86 2.57; H4 -1.38 2.74 0.97; C5 -0.40 3.09 3.10; H6 -1.14 3.86 3.38; C7 0.90 3.38 3.32; H8 1.71 2.69 3.07; H9 1.19 4.34 3.76; C10 -0.82 -0.52 4.67; H11 -1.87 -0.35 4.91; C12 -0.27 -1.70 4.11; H13 -0.81 -2.61 3.86; C14 1.13 -1.49 3.92; H15 1.83 -2.20 3.47; C16 1.44 -0.17 4.35; H17 2.42 0.30 4.31; C18 0.24 0.43 4.82; H19 0.14 1.44 5.20; C20 1.59 0.55 1.57; O21 2.89 0.65 1.71; C22 -0.33 -1.61 1.29; O23 -0.21 -2.93 1.51; Mo(s) -1.73 -0.70 0.05; Mo(s) 1.04 -0.75 -0.14; Mo(s) -0.04 1.74 0.20; Mo(s) -2.84 1.83 -0.11; Mo(s) -1.09 4.38 -0.12; Mo(s) 2.62 1.89 -0.04; Mo(s) 3.83 -0.69 0.13; Mo(s) -1.54 -3.45 -0.05; Mo(s) 1.22 -3.49 0.03; O(l) 5.25 0.31 1.14; O(l) 1.01 -5.11 1.20; O(l) 4.01 2.84 1.11"}}, "notes": ["In RPBE the reactant lies above the free molecule at this structure, so barriers and rates from that state mean little there."], "doubts": ["Some of these results are doubtful; see the notes after them."], "notes_on_the_results": {"doubts": ["On PET-MAD 19 of 112 starts of Mo(CH2CHCH2)Cp(CO)2* on the clean face broke up, so it may split as it lands. Its state is only the lowest that stayed whole."]}, "run_times": ["a search for a fragment's layers with the learned potential PET-MAD (137 atoms): 3,365 s on 16 vCPUs (AMD EPYC).", "anneals by molecular dynamics, and relaxations with a learned potential, and not DFT (120 atoms): 127 s on one shared H100.", "relaxations with a learned potential, and not DFT (120 atoms): 2 s on one shared H100.", "rev-vdW-DF2 relaxation of a slab in our DFT code, 5 runs (120 atoms): 97 to 181 s each on 16 vCPUs (AMD EPYC).", "rev-vdW-DF2 single point on a slab in our DFT code, with a search for lower electronic states, 3 runs (120 atoms): 42 to 709 s each on 16 vCPUs (AMD EPYC).", "a search for a fragment's poses with the learned potential PET-MAD (123 atoms): 1,533 s on 16 vCPUs (AMD EPYC).", "a search for a step's saddles with the learned potential PET-MAD, 2 runs (123 to 143 atoms): 2,184 to 2,640 s each on 16 vCPUs (AMD EPYC).", "a search for a fragment's poses among spectators with the learned potential PET-MAD (143 atoms): 2,046 s on 16 vCPUs (Intel Xeon).", "rev-vdW-DF2 search for a saddle and its ends in our DFT code, with the learned potential PET-MAD choosing the steps (143 atoms): 3,333 s on 16 vCPUs (Intel Xeon).", "r²SCAN+rVV10 single point on a slab in our DFT code, with a search for lower electronic states, 2 runs (120 to 143 atoms): 326 to 346 s each on 16 vCPUs (AMD EPYC).", "optB88-vdW single point on a slab in our DFT code, with a search for lower electronic states, 2 runs (120 to 143 atoms): 104 to 277 s each on 16 vCPUs (AMD EPYC, Intel Xeon).", "RPBE single point on a slab in our DFT code, with a search for lower electronic states, 2 runs (120 to 143 atoms): 114 to 170 s each on 16 vCPUs (AMD EPYC, Intel Xeon).", "a run of our DFT code that needed more memory (143 atoms): 419 s on 16 vCPUs (Intel Xeon).", "rev-vdW-DF2 single point on a slab in our DFT code, with a search for lower electronic states (143 atoms): 529 s on 32 vCPUs (Intel Xeon).", "rev-vdW-DF2 force constants of an adsorbate by finite differences in our DFT code, 4 runs (143 atoms): 1,328 to 5,570 s each on 16 vCPUs (AMD EPYC, Intel Xeon)."]}